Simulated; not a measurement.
{"formula": "AgAuSnSe4", "space_group": "Imma", "property": "Bader charges", "method": {"name": "r²SCAN+rVV10, with Bader's analysis of the density", "program": "our DFT code", "known_error": "In our tests on over 100 crystals, our DFT code's and VASP's mean charges of an element differed by 0.01 e in the median, and by about 0.3 e at most, in perchlorates, where our DFT code's match a calculation with all the electrons."}, "notes": ["Sites are numbered by element in the order of the structure's list, and are given only where an element's atoms differ by 0.05 e or more.", "A Bader charge is not an oxidation state: in a salt it's usually smaller, and in an alloy it also counts how the atoms share the space.", "Our own script averages the atoms' charges, and gives any maximum of the density on a bond between two like atoms of a non-metal or metalloid to those atoms.", "Electrons between the atoms, as in an electride, count as an atom's unless the density has a maximum there.", "The values leave out spin–orbit coupling."], "structure": {"cell": {"a": 8.148, "b": 8.134, "c": 10.379}, "sites": [["Ag", "4e", 0, 0.25, 0.6116], ["Au", "4a", 0, 0, 0], ["Sn", "4c", 0.25, 0.25, 0.25], ["Se", "8h", 0, 0.019, 0.2462], ["Se", "8i", 0.22, 0.25, -0.0027]], "relaxed_in": "r²SCAN+rVV10", "starting_structure": "a calculated one from the Alexandria database"}, "values": {"mean_charges_e": {"Ag": 0.32, "Au": 0.22, "Sn": 1.34, "Se": -0.47}, "charges_of_unlike_sites_e": {"Se1": -0.53, "Se2": -0.41}, "mean_basin_volumes_Å3": {"Ag": 23.4, "Au": 19.9, "Sn": 17.5, "Se": 27.8}}, "ground_state": {"method": "r²SCAN+rVV10", "program": "our DFT code", "energy_above_hull_meV_per_atom": 88, "magnetic_order": "none"}, "run_times": {"this_property": ["Our DFT code, r²SCAN+rVV10 single point with Bader charges (14 atoms, 288 k-points): 16 s on 16 vCPUs (Intel Xeon)."]}}